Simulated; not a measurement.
{"title": "HCl splitting its H–Cl bond, from starts over AlCl and N, on bare AlN(10-10) (after 1 HCl)", "sort": "a cation's further halogenation", "process": "chemical etching, by neutral molecules or atoms in a vacuum, with no ions, light or solvent", "equation": "*AlCl + HCl(g) → *AlCl–Cl + H (on 1 N), where Cl99 is shared with Al87", "notation": "A star marks an atom that is bound to the rest of the solid, a dot a dangling bond, and (g) one molecule or atom in the gas. A cation is written with every halogen that touches it, shared ones included, and without its other anions, so that isn't its valence.", "surface": "bare AlN(10-10). The surface had already been through *Al + *N + HCl(g) → *Al–Cl + *N–H. Each earlier step gave the lowest such product that a search found, whatever its barrier.", "molecules": ["HCl, hydrogen chloride"], "series": [{"series": "A molecule parts over two of the surface's atoms (the etchant: HCl; the proton's relay: none; the earlier steps: 1 × HCl on one cation; the atoms to which its halves are drawn: a cation and N)", "what_changes": "the surface and its site", "here": "bare AlN(10-10); Al and N"}, {"series": "A molecule parts over two of the surface's atoms (the etchant: HCl; the proton's relay: none; the surface: bare AlN(10-10); the atoms to which its halves are drawn: Al and N; the earlier steps' gas: HCl)", "what_changes": "the number of earlier steps on that atom", "here": "1"}, {"series": "A molecule parts over two of the surface's atoms (the etchant: HX; the proton's relay: none; the surface: bare AlN(10-10); the earlier steps: 1 × HX on one Al; the atoms to which its halves are drawn: Al and N)", "what_changes": "the halogen X", "here": "Cl"}], "method": {"slab": "The slab was cut from the bulk crystal, with 4 bilayers and a bare, relaxed back. The lowest 2 are held. For this record DFT relaxed all but the 48 held atoms of the slab's 98 (Al₄₈N₄₈HCl), in a periodic cell of 10.56 by 9.95 Å at 118° (0.93 nm²) that is 25 Å high. The cell's sides and the held atoms' places were set beforehand, with our DFT code, another plane-wave PAW code.", "dft": "Plane-wave PAW DFT in VASP 6.6.1, with a cutoff of 500 eV, the Γ point alone, Gaussian smearing of 0.01 eV and a dipole correction. Each gas is one molecule in a box, at the same cutoff. The PAW datasets are VASP's Al, Cl_h, H_GW and N_GW_new, whose projectors are applied in real space on slabs. Structures were converged on r²SCAN+rVV10's own forces, to 0.03 eV/Å unless a doubt says otherwise, by our optimiser, in which a learned potential only chooses the next point. Each energy is then a single point from a fresh start, with its total moment held at a whole number. Where a closed shell on a slab had orbitals that polarise easily, or a narrow gap, a start with opposed moments was tried too, and a triplet if that won, if the gap was narrow or, in r²SCAN+rVV10, if one atom had filled and empty levels close together. A molecule with a small gap was tried at other total moments. Other methods began from r²SCAN+rVV10's moments, and on a slab kept an open shell's total. The lowest state is given, and that search can miss a lower one. The values in HSE06-D3(BJ), rev-vdW-DF2 and RPBE are such single points on r²SCAN+rVV10's structures, and not those methods' own minima or saddles. RPBE has no dispersion term, so can put a state that dispersion binds, as it does a large adsorbed molecule, far too high. Short launches in RPBE start each run, seed its spins, and print the charges of r²SCAN+rVV10's orbitals, which they then hold still. Their energies and forces, of which VASP can warn, aren't used. HSE06's exact exchange is on VASP's coarser grid (PRECFOCK = Fast), which by an estimate puts about 1% of such cases off by 0.02 to 0.05 eV, or over 10% of a small value.", "search": "Paths were searched with the potential PET-MAD (PET-MAD-S 1.6, learned from r²SCAN without spin), with D3(BJ) added. From 5 choices of reacting atoms it relaxed 126 poses with the bonds half made, tried to climb from 9 of them to saddles, and drove the bonds from 26 other starts, and found 5 paths, repeats included. The choices were of these sorts: over two bonded atoms; over two atoms that aren't bonded. One of the lowest paths was then tried in DFT. Each saddle has a negative curvature in DFT, and was followed down on both sides. A lower path, or another reaction altogether, may exist. Any barrier between the gas and the path's start wasn't searched for in DFT. Beside those counts, a second search from 26 new starts, with another learned potential, offered DFT no further path.", "zero_point_terms": "They are harmonic, from the vibrations of 12 atoms at and around the reacting bonds, with all the others held. DFT's are from central differences of 0.03 Å, which soften the turning of an X–H, so that a free H₂'s or HF's reads up to about 200i cm⁻¹. "}, "known_errors": ["This sort of step hasn't been checked against measurements. Where 17 saddles from the same search were set against experiments, mostly for small molecules on silicon and metals, r²SCAN+rVV10's energy from the gas was off by 0.38 eV on average (70% of their mean size), and too low in 16. These checks, and any counts of repeated searches, are from calculations in our DFT code, another code. The quickest 26 of 28 steps that were searched afresh in both codes had the same sort of outcome, though in one a search found only a part of the path. Their r²SCAN+rVV10 barriers and other energies differed by a mean 0.018 eV (under 2%), and by at most 0.05 eV but for two reaction energies (0.13 and 0.28 eV), whose searches probably found different products. The other 2 weren't compared.", "In a random 44 steps with a whole barrier, a harder search from another seed moved that by a mean 0.04 eV (3%), and lowered no highest saddle by over 0.05 eV, but in two it found only a barrier 0.3 or 0.5 eV (5 or 48%) higher. Of eight with a partial or stray path, it lowered one by 1.05 eV (75% of those barriers' mean). Of 11 with no barrier, it gave a saddle in one. ", "Energies are electronic ones, extrapolated to no smearing, with no zero-point, thermal or entropy terms and no spin–orbit coupling. They hold for this slab and coverage, and the slab's size wasn't varied for this case.", "A surface that earlier steps prepared may not be in its lowest form. "], "doubts": ["Some of these results are doubtful; see the notes after them."], "reacting_bonds": {"mechanism_searched": "The molecule's Cl goes to Al. Its H is drawn towards N, but may end elsewhere.", "site_and_mechanism": "over two atoms that aren't bonded", "bonds_to_form": ["Al85–Cl99"], "bonds_to_break": ["Cl99–H100"], "pairs_that_the_search_drew_together": ["N93–H100"]}, "outcome": "One saddle was found on the path. The reacting atom loses a halogen on the way, so the path doesn't end in the named product. On its path the gas has already split at other atoms by the path's start, at -3.23 eV in r²SCAN+rVV10, and the way on to the named cation is uphill.", "values": [{"quantity": "barrier, for a later part of the step, on a path to another product", "definition": "The energy of the saddle less that of the path's start.", "eV": {"r²SCAN+rVV10": 0.34, "HSE06-D3(BJ)": 0.36, "rev-vdW-DF2": 0.26, "RPBE": 0.31}, "agreement": "The slab's 3 methods with dispersion span 0.10 eV, or 29% of r²SCAN+rVV10's value.", "zero_point_term_to_add_eV": {"r²SCAN+rVV10": -0.02}}, {"quantity": "saddle's energy from the gas, for a later part of the step, on a path to another product", "definition": "The energy of the saddle less that of the reactants apart. It's negative where the saddle lies below the gas's level.", "eV": {"r²SCAN+rVV10": -2.89, "HSE06-D3(BJ)": -2.9, "rev-vdW-DF2": -2.74, "RPBE": -2.25}, "agreement": "The slab's 3 methods with dispersion agree on the sign, and span 0.16 eV, or 6% of r²SCAN+rVV10's value. RPBE, without dispersion, has the same sign as r²SCAN+rVV10.", "zero_point_term_to_add_eV": {"r²SCAN+rVV10": 0.14}}, {"quantity": "reverse barrier, for a part of the step, with further reactions", "definition": "The energy of the saddle less that of the path's end. It isn't that of the equation as written, since other bonds have changed too (in the path's end, Al85–Cl97 parted).", "eV": {"r²SCAN+rVV10": 0.05, "HSE06-D3(BJ)": 0.06, "rev-vdW-DF2": 0.03, "RPBE": 0.06}, "agreement": "The slab's 3 methods with dispersion span 0.03 eV.", "zero_point_term_to_add_eV": {"r²SCAN+rVV10": -0.01}}, {"quantity": "adsorption energy", "definition": "The energy of the adsorbed complex less that of the reactants apart. It's negative where the gas binds, before it reacts. Only places near the reacting sites were searched.", "eV": {"r²SCAN+rVV10": -0.96, "HSE06-D3(BJ)": -0.96, "rev-vdW-DF2": -0.88, "RPBE": -0.39}, "agreement": "The slab's 3 methods with dispersion agree on the sign, and span 0.08 eV, or 8% of r²SCAN+rVV10's value. RPBE, without dispersion, has the same sign as r²SCAN+rVV10.", "zero_point_term_to_add_eV": {"r²SCAN+rVV10": 0.03}}, {"quantity": "reaction energy, with further reactions", "definition": "The energy of the path's end less that of the reactants apart. It's negative where the step releases energy. The product is the minimum in which this path ends, and may not be the lowest. It isn't that of the equation as written, since other bonds have changed too (in the path's end, Al85–Cl97 parted).", "eV": {"r²SCAN+rVV10": -2.94, "HSE06-D3(BJ)": -2.97, "rev-vdW-DF2": -2.77, "RPBE": -2.31}, "agreement": "The slab's 3 methods with dispersion agree on the sign, and span 0.20 eV, or 7% of r²SCAN+rVV10's value. RPBE, without dispersion, has the same sign as r²SCAN+rVV10.", "zero_point_term_to_add_eV": {"r²SCAN+rVV10": 0.14}}], "notes": ["No rate is given, since the barrier or the vibrations that were calculated don't support one."], "states": {"about": "All of these are r²SCAN+rVV10's, unless a key names another method. An atom's number is its place in the cell, and a bonded neighbour is any atom within about 1.3 times the sum of the covalent radii, which at a saddle can be a mere contact. Energies count from the surface before the step, with any arriving gas far away. An imaginary wavenumber is from DFT's curvature along a direction that the optimiser's model gave, so its size is roughly a lower limit. Stiff vibrations are the harmonic ones above 1300 cm⁻¹, of the atoms around the reacting bonds alone. A slab's gap and edges are those of the whole thin slab at its k-points, surface states and underside included, so they aren't the material's own. Where a molecule has no bound empty level, its LUMO is a state of its box. The dipole is the whole cell's, and is positive where its positive end is on top. Bader's charges are from VASP's smooth valence density, in basins that critic2 found, and in tests lay up to 0.23 e from those of our DFT code (about 6% of Si's, and 10% of H's). ", "in_order": [{"state": "the surface before the step", "is": "a minimum", "stiff_vibrations_per_cm": [3416], "bonded_neighbours_Å": {"Al85": "N81 1.88, N79 1.88, N91 1.91, Cl97 2.14", "N93": "Al87 1.77, Al76 1.81, Al78 1.83"}, "bader_charges_e": {"Al85": 2.41, "N93": -2.33}, "gap_eV": {"r²SCAN+rVV10": 3.01, "HSE06-D3(BJ)": 3.78}, "band_edges_from_the_vacuum_eV": {"r²SCAN+rVV10": {"highest_filled": -6.24, "lowest_empty": -3.24}, "HSE06-D3(BJ)": {"highest_filled": -6.76, "lowest_empty": -2.98}}, "dipole_e_Å": -0.29}, {"state": "the arriving gas", "is": "a molecule of HCl", "lengths_Å": {"Cl99–H100": 1.28}, "stiff_vibrations_per_cm": [2979], "bonded_neighbours_Å": {"Cl99": "H100 1.28", "H100": "Cl99 1.28"}, "bader_charges_e": {"Cl99": -0.3, "H100": 0.3}, "homo_lumo_gap_eV": {"r²SCAN+rVV10": 7.79, "HSE06-D3(BJ)": 8.3}}, {"state": "the adsorbed complex", "is": "a minimum off the path, the lowest that was found with the gas whole, which may lie at another site", "energy_eV": -0.96, "lengths_Å": {"Cl99–H100": 1.41, "Cl99–Al87": 2.37, "H100–Cl97": 1.77}, "stiff_vibrations_per_cm": [1554, 3428], "bonded_neighbours_Å": {"Al87": "N93 1.79, N81 1.87, N83 1.87, Cl99 2.37", "Cl97": "Al85 2.23", "Cl99": "H100 1.41, Al87 2.37", "H100": "Cl99 1.41"}, "bader_charges_e": {"Al87": 2.39, "Cl97": -0.73, "Cl99": -0.55, "H100": 0.42, "sum over the atoms from the gas": -0.13}, "gap_eV": {"r²SCAN+rVV10": 3.0, "HSE06-D3(BJ)": 3.77}, "dipole_e_Å": -0.03, "other_bonds_since_the_reactants": "Al87–Cl99 formed"}, {"state": "the path's start", "is": "a minimum", "energy_eV": -3.23, "lengths_Å": {"Al85–Cl99": 4.07, "Cl99–H100": 2.81, "N93–H100": 1.02}, "stiff_vibrations_per_cm": [3414, 3417], "bonded_neighbours_Å": {"Al85": "N79 1.88, N81 1.88, N91 1.92, Cl97 2.14", "N93": "H100 1.02, Al76 1.87, Al78 1.89, Al87 1.92", "Cl99": "Al87 2.14", "H100": "N93 1.02"}, "bader_charges_e": {"Al85": 2.41, "N93": -2.05, "Cl99": -0.83, "H100": 0.43, "sum over the atoms from the gas": -0.4}, "gap_eV": {"r²SCAN+rVV10": 2.99, "HSE06-D3(BJ)": 3.75}, "dipole_e_Å": -0.51, "other_bonds_since_the_reactants": "Al87–Cl99 formed"}, {"state": "the saddle", "is": "a saddle", "energy_eV": -2.89, "lengths_Å": {"Al85–Cl99": 2.53, "Cl99–H100": 2.95, "N93–H100": 1.02}, "angles_deg": {"H100–Cl99–Al85": 91}, "stiff_vibrations_per_cm": [3421, 3422], "bonded_neighbours_Å": {"Al85": "N79 1.86, N81 1.86, N91 1.91, Cl99 2.53", "N93": "H100 1.02, Al76 1.88, Al87 1.90, Al78 1.91", "Cl99": "Al87 2.32, Al85 2.53", "H100": "N93 1.02"}, "bader_charges_e": {"Al85": 2.4, "N93": -2.03, "Cl99": -0.84, "H100": 0.41, "sum over the atoms from the gas": -0.42}, "gap_eV": {"r²SCAN+rVV10": 2.72, "HSE06-D3(BJ)": 3.47}, "dipole_e_Å": -0.27, "other_bonds_since_the_reactants": "Al87–Cl99 and Al90–Cl97 formed, and Al85–Cl97 parted"}, {"state": "the path's end", "is": "a minimum", "energy_eV": -2.94, "lengths_Å": {"Al85–Cl99": 2.44, "Cl99–H100": 2.99, "N93–H100": 1.02}, "stiff_vibrations_per_cm": [3424, 3425], "bonded_neighbours_Å": {"Al85": "N81 1.84, N79 1.86, N91 1.90, Cl99 2.44", "N93": "H100 1.02, Al76 1.89, Al87 1.90, Al78 1.92", "Cl99": "Al87 2.37, Al85 2.44", "H100": "N93 1.02"}, "bader_charges_e": {"Al85": 2.4, "N93": -2.04, "Cl99": -0.84, "H100": 0.42, "sum over the atoms from the gas": -0.42}, "gap_eV": {"r²SCAN+rVV10": 2.67, "HSE06-D3(BJ)": 3.43}, "dipole_e_Å": -0.34, "other_bonds_since_the_reactants": "Al87–Cl99 and Al90–Cl97 formed, and Al85–Cl97 parted"}]}, "structures": {"about": "Positions in Å of the reacting groups and the atoms that hold them, with the vacuum along +z. The minima and saddles are r²SCAN+rVV10's. The slab is periodic in its plane, so two bonded atoms may be printed a cell apart.", "the path's start": "Al76 -1.94 10.22 14.01; Al78 0.84 11.70 14.04; N79 -3.23 6.06 13.99; N81 -0.51 7.55 14.06; Al85 -2.15 7.26 14.94; Al87 0.63 8.74 14.95; N91 -3.03 8.96 14.85; N93 -0.29 10.43 14.86; Cl97 -2.30 6.79 17.02; Cl99 1.09 8.59 17.02; H100 -0.38 10.68 15.84", "the saddle": "Al76 -1.95 10.21 14.01; Al78 0.84 11.72 14.07; N79 -3.22 6.08 13.99; N81 -0.53 7.51 13.90; Al85 -2.08 7.24 14.90; Al87 0.51 8.68 14.86; N91 -3.00 8.92 14.89; N93 -0.28 10.40 14.88; Cl97 -3.88 5.94 16.93; Cl99 -0.50 7.86 16.78; H100 -0.42 10.66 15.86", "the path's end": "Al76 -1.94 10.23 14.00; Al78 0.84 11.72 14.06; N79 -3.24 6.08 14.08; N81 -0.51 7.51 13.87; Al85 -2.05 7.29 14.85; Al87 0.52 8.68 14.85; N91 -3.00 8.94 14.88; N93 -0.28 10.40 14.88; Cl97 -4.66 5.37 17.04; Cl99 -0.60 7.81 16.75; H100 -0.42 10.66 15.85"}, "notes_on_the_results": {"doubts": ["At the path's start Cl99–H100 parted already. No saddle was located for that, and one may lie higher.", "By the path's end, Al85–Cl97 parted too. The search didn't ask for that, and the energies include it.", "One of the potential's lowest adsorbed complexes reacted as DFT relaxed it, by this step or another, so there may be a way with no barrier."]}, "run_times": ["search for the lowest product with the learned potential PET-MAD and D3(BJ), 2 runs (98 to 100 atoms): 216 to 434 s each on 16 vCPUs (AMD EPYC).", "r²SCAN+rVV10 relaxation in VASP, with the learned potential PET-MAD choosing the steps (96 atoms): 227 s on 16 vCPUs (AMD EPYC).", "r²SCAN+rVV10 single point in VASP, after a rough start in RPBE, 10 runs (96 to 100 atoms): 131 to 229 s each on 32 vCPUs (AMD EPYC, Intel Xeon).", "r²SCAN+rVV10 relaxation of a molecule in VASP, with the learned potential PET-MAD choosing the steps (2 atoms): 57 s on 8 vCPUs (AMD EPYC).", "r²SCAN+rVV10 single point of a molecule in VASP, after a rough start in RPBE (2 atoms): 91 s on 8 vCPUs (AMD EPYC).", "r²SCAN+rVV10 relaxation in VASP, with the learned potential PET-MAD choosing the steps, 6 runs (98 to 100 atoms): 142 to 1,633 s each on 32 vCPUs (AMD EPYC, Intel Xeon).", "relaxations with the learned potential PET-MAD and D3(BJ) (98 atoms): 151 s on 8 vCPUs (AMD EPYC).", "search for the step's paths with the learned potential PET-MAD and D3(BJ) (100 atoms): 4,451 s on 16 vCPUs (AMD EPYC).", "starts for a second search with the learned potential PET-MAD and D3(BJ) (100 atoms): 230 s on 8 vCPUs (AMD EPYC).", "searches for saddles and their ends with a learned potential, and not DFT (100 atoms): 122 s on one shared H100.", "r²SCAN+rVV10 search for saddles and their ends in VASP, with the learned potential PET-MAD choosing the steps (100 atoms): 2,060 s on 32 vCPUs (Intel Xeon).", "rev-vdW-DF2 single point of a molecule in VASP, after a rough start in RPBE (2 atoms): 48 s on 8 vCPUs (AMD EPYC).", "RPBE single point of a molecule in VASP, after a rough start in RPBE (2 atoms): 26 s on 8 vCPUs (AMD EPYC).", "HSE06-D3(BJ) single point of a molecule in VASP, after a rough start in RPBE (2 atoms): 37 s on 8 vCPUs (AMD EPYC).", "rev-vdW-DF2 single point in VASP, after a rough start in RPBE, 5 runs (98 to 100 atoms): 88 to 138 s each on 16 vCPUs (AMD EPYC).", "RPBE single point in VASP, after a rough start in RPBE, 5 runs (98 to 100 atoms): 69 to 116 s each on 16 vCPUs (AMD EPYC).", "HSE06-D3(BJ) single point in VASP, after a rough start in RPBE, 5 runs (98 to 100 atoms): 196 to 300 s each on 32 vCPUs (AMD EPYC, Intel Xeon).", "r²SCAN+rVV10 force constants by finite differences in VASP, 5 runs (98 to 100 atoms): 2,379 to 5,461 s each on 32 vCPUs (AMD EPYC, Intel Xeon).", "r²SCAN+rVV10 force constants by finite differences in VASP (2 atoms): 359 s on 8 vCPUs (AMD EPYC)."]}